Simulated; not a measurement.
{"formula": "RbTc2F11", "space_group": "Ibam", "property": "effective masses", "method": {"name": "r²SCAN without spin–orbit coupling or phonons, as the bare bands' conductivity masses, averaged over each edge's carriers at 300 K", "program": "The DFT code and BoltzTraP2 26.3.1"}, "notes": ["A carrier's mass is the harmonic mean over directions.", "The distance to the next band is the least at one k-point, among the states within 0.1 eV of the edge.", "The moments are held in their order, which a real crystal may have lost at 300 K. Another order, even of nearly the same energy, can halve or double a heavy mass.", "Values are capped at 50 mₑ. A heavier mass is only rough, and the interpolation's noise can make it far too light.", "Coordinates of k are in the reciprocal axes of the conventional cell.", "The remaining notes are on the crystal's structure and ground state.", "r²SCAN can choose the wrong magnetic order, or give one to a crystal that really has none."], "caution": "Some of these results are doubtful; see the notes after them.", "structure": {"cell": {"a": 9.195, "b": 9.851, "c": 11.071}, "sites": [["Rb", "4a", 0, 0, 0.25], ["Tc", "8j", 0.1244, 0.3315, 0], ["F", "4d", 0.5, 0, 0], ["F", "8j", 0.2673, 0.6723, 0], ["F", "16k", 0.0064, 0.2586, 0.1188], ["F", "16k", 0.241, 0.4089, 0.118]], "relaxed_in": "r²SCAN", "starting_structure": "a calculated one from the Alexandria database"}, "values": {"electron_mass_mₑ": "over 50", "electron_masses_by_direction_mₑ": {"along a": "over 50", "along c": "over 50", "along b": "over 50"}, "electron_density_of_states_mass_mₑ": 25, "effective_density_of_conduction_states_at_300_K_per_cm3": 3.1e+21, "conduction_bottom_at": "Γ", "distance_to_the_next_conduction_band_of_its_spin_eV": 0.0, "hole_mass_mₑ": "over 50", "hole_masses_by_direction_mₑ": {"along a": 35, "along c": "over 50", "along b": "over 50"}, "hole_density_of_states_mass_mₑ": 31, "effective_density_of_valence_states_at_300_K_per_cm3": 4.3e+21, "valence_top_at": "zone-boundary point k = (0, 0.5, 0.5)", "distance_to_the_next_valence_band_of_its_spin_eV": 0.0}, "ground_state": {"method": "r²SCAN", "program": "dft", "energy_above_hull_meV_per_atom": 0, "magnetic_order": "antiferromagnetic"}, "notes_on_the_results": {"notes": ["Electrons, whose edge lies at Γ: 52 mₑ along a, 630 along c and 1200 along b, with a harmonic mean of 140. Their density-of-states mass, with all bands and valleys, is 24.8 mₑ. At the edge's own wavevector, the next band of its spin lies 0.05 eV higher. Among the states within 0.1 eV of the edge, that vertical distance falls to zero.", "The valence band comes within 0.02 eV of its top at Γ too.", "Holes, whose edge lies at the zone-boundary point k = (0, 0.5, 0.5): 35.4 mₑ along a, 150 along c and 150 along b, with a harmonic mean of 72. Their band comes within 0.02 eV of that edge at Γ, where the gap counts as direct. Their density-of-states mass, with all bands and valleys, is 30.9 mₑ. At the edge's own wavevector, the next band of its spin lies 0.03 eV lower. Among the states within 0.1 eV of the edge, that vertical distance falls to zero.", "The gap of these bands, 0.68 eV, is well under HSE06's, 2.33, so their edges may be other states than the real ones, or have other shapes.", "The remaining notes are on the crystal's structure and ground state.", "The crystal's relaxation moved far from the starting structure.", "Without a U, the gap in r²SCAN of a compound with moments on an open d shell can be several times too narrow."], "on_the_method": {"known_error": "We have no test on magnets or on bands as narrow as its electrons' and holes', whose masses depend strongly on the functional, and whose real carriers often hop as small polarons."}}, "run_times": {"this_property": ["r²SCAN single point with band energies, 5 runs (28 atoms, 96 k-points, spin-polarised): from 24 s (bands at 25 k-points) to 7.1 min (bands at 320 k-points) on 16 vCPUs, summing to 16 min.", "BoltzTraP2, band interpolation and Boltzmann transport (28 atoms, 12 bands, 25 irreducible k-points): 4 s on 4 vCPUs (AMD EPYC).", "Together these used 4.2 vCPU-hours."]}}